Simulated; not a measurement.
{"formula": "Ca3Cu2V3O12", "space_group": "I4_1/acd", "property": "electric field gradients and quadrupole couplings", "method": {"name": "r²SCAN+U (U = 3 eV on Cu and 1 eV on V)", "program": "dft", "known_error": "In our tests on 74 crystals, none a known magnet or with a U, 83 quadrupole couplings lay typically 10% from the measured ones, but small ones can be far off, and in four salts with nearly degenerate d orbitals Fe's Mössbauer splittings were mostly 1.6 to 3 times too large."}, "notes": ["The gradients are for atoms at rest. Vzz is the tensor's principal value of largest size. A coupling is the size of eQVzz/h, for the isotope's tabulated quadrupole moment Q (Stone, IAEA, INDC(NDS)-0833, 2021). A site's number counts its element's sites in the structure's order.", "The gradients are those of the magnetic state, whose order, uneven filling of the orbitals or slight distortion can give a site a gradient or an asymmetry that the structure's symmetry forbids. Where it makes a site's atoms differ, the largest is given. An NQR line leaves out the hyperfine field of that order, which would split it.", "The remaining notes are on the crystal's structure and ground state.", "r²SCAN+U can choose the wrong magnetic order, or give one to a crystal that really has none.", "With a U, an order of the d orbitals can distort a crystal far more than it really does."], "caution": "Some of these results are doubtful; see the notes after them.", "values": {"sites": {"Ca1": {"Vzz_1e21_V_per_m2": 1.18, "asymmetry": 0.69, "isotope": "43Ca", "quadrupole_coupling_size_MHz": 1.16, "highest_NQR_line_MHz": 0.236}, "Ca2": {"Vzz_1e21_V_per_m2": -1.75, "asymmetry": 0.48, "isotope": "43Ca", "quadrupole_coupling_size_MHz": 1.73, "highest_NQR_line_MHz": 0.361}, "Cu": {"Vzz_1e21_V_per_m2": 12.1, "asymmetry": 0.82, "Vzz_axis": "towards a neighbouring O", "isotope": "63Cu", "quadrupole_coupling_size_MHz": 64.5, "highest_NQR_line_MHz": 35.7}, "V1": {"Vzz_1e21_V_per_m2": -3.57, "asymmetry": 0.0, "isotope": "51V", "quadrupole_coupling_size_MHz": 4.48, "highest_NQR_line_MHz": 0.961}, "V2": {"Vzz_1e21_V_per_m2": -4.48, "asymmetry": 0.25, "isotope": "51V", "quadrupole_coupling_size_MHz": 5.63, "highest_NQR_line_MHz": 1.2}, "O1": {"Vzz_1e21_V_per_m2": 2.59, "asymmetry": 0.84, "isotope": "17O", "quadrupole_coupling_size_MHz": 1.61, "highest_NQR_line_MHz": 0.436}, "O2": {"Vzz_1e21_V_per_m2": 3.67, "asymmetry": 0.52, "isotope": "17O", "quadrupole_coupling_size_MHz": 2.27, "highest_NQR_line_MHz": 0.651}, "O3": {"Vzz_1e21_V_per_m2": 3.12, "asymmetry": 0.65, "isotope": "17O", "quadrupole_coupling_size_MHz": 1.93, "highest_NQR_line_MHz": 0.541}}}, "structure": {"origin_choice": 2, "cell": {"a": 12.34, "c": 12.602}, "sites": [["Ca", "8b", 0, 0.25, 0.125], ["Ca", "16e", 0.1249, 0, 0.25], ["Cu", "16c", 0, 0, 0], ["V", "8a", 0, 0.25, 0.375], ["V", "16e", 0.3746, 0, 0.25], ["O", "32g", 0.0374, 0.059, 0.6621], ["O", "32g", 0.051, 0.1535, 0.9611], ["O", "32g", 0.1579, 0.0367, 0.4432]], "relaxed_in": "r²SCAN+U (U = 3 eV on Cu and 1 eV on V)", "starting_structure": "a calculated one from the Materials Project"}, "ground_state": {"method": "r²SCAN+U", "program": "dft", "energy_above_hull_meV_per_atom": 16, "magnetic_order": "ferromagnetic", "kind_of_order_is_decided_in_this_method": false}, "notes_on_the_results": {"notes": ["By Löwdin's projections, Cu's d orbitals hold 9.49 electrons, and dxy + dx²−y² − (dxz + dyz)/2 − dz² is +0.36, with z along the axis of Vzz. These counts move charge from anions to cations, so they compare only between sites with like neighbours, and to about 0.03 electron. A positive imbalance makes Vzz more positive, but uneven p orbitals, which aren't counted, often outweigh it.", "At Ca1, Ca2, V1, V2, O1, O2 and O3, a coarser mesh of k-points may change the gradient by up to a quarter, or by 0.04 × 10²¹ V/m² where it is small.", "Where the asymmetry is near 1, Vzz's sign and axis say little.", "The remaining notes are on the crystal's structure and ground state.", "The crystal's relaxation began in space group Ia-3d with 80 atoms in the primitive cell, and didn't keep that symmetry.", "The magnetic order is undecided, since the lowest states are too close to rank with confidence.", "The electrons with a U may settle in several states, and this is the lowest that a search found in this cell.", "The ground state's Fermi level lies about 0.2 eV above a gap of about 0.8 eV, with 4 electrons between them for every 80 atoms, and about 0.3 eV below a gap of about 1.0 eV, with 4 holes between them for every 80 atoms.", "The crystal comes out as a metal with its U, which suits insulators: a U favours moments, and an order of charges or orbitals that would open a gap can be missed."]}, "run_times": {"this_property": ["r²SCAN+U single point with electric field gradients, 2 runs (80 atoms, spin-polarised): 6.0 min (5×5×5 k-mesh) and 6.9 min (4×4×4 k-mesh) on 16 vCPUs (Intel Xeon).", "r²SCAN+U single point (80 atoms, 96 k-points, spin-polarised): 8.7 min on 16 vCPUs (Intel Xeon).", "Together these used 5.8 vCPU-hours."]}}